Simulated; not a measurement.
{"formula": "YRhGe3", "space_group": "P2/m", "property": "orbital make-up of the electronic states", "method": {"name": "r²SCAN, with Löwdin's projections of the states", "program": "our DFT code", "known_error": "In our tests on 61 crystals, our DFT code and VASP agreed within 0.05 eV on a centre and 1 point on a share nine times in ten, but another choice of orbitals often changes a share by 10 to 60% of itself, and typically moves a centre by 0.1 eV, or by 0.3 for an early metal's d and 0.7 for a metal's p."}, "notes": ["Our DFT code projects the states on free atoms' orbitals, made orthogonal by Löwdin's method, and our own script averages over energy, so counts and shares are approximate.", "A shell's centre is the mean energy of the middle 80% of its filled states, over all its element's atoms, and its marks are the means around their 10% and 90% points. Its count includes its share of the bonds, so a formally empty shell has one too.", "Energies are from the Fermi level, and states are counted down to −12 eV, or −17 for Y 4d, Ge 4s and Ge 4p. A shell may have gaps between its marks, so its centre is a mean and needn't be a level. Weight in a distant band can pull a mark far out, and the centre too.", "Densities of states are of both spins, and are converged to about 5%, except beside narrow peaks and in dips. Those at the Fermi level are averaged over about 0.1 eV, so beside a steep edge they take in its tail.", "The rest of the states lies in shells that aren't named, such as most elements' outer s, or in no orbital, as between the atoms. Most metals' empty p shells aren't projected on, so their neighbours' counts and shares take in part of that weight.", "The d shell of Y is wide enough to take in part of the neighbours' states, so its weight in the filled states and at the Fermi level can be too high."], "values": {"filled_shells": {"Y 4d": {"electrons_per_atom": 2.0, "centre_eV": -2.52, "lower_mark_eV": -8.1, "upper_mark_eV": -0.3}, "Rh 4d": {"electrons_per_atom": 8.4, "centre_eV": -3.06, "lower_mark_eV": -5.2, "upper_mark_eV": -1.1}, "Ge 4s": {"electrons_per_atom": 1.4, "centre_eV": -8.95, "lower_mark_eV": -11.3, "upper_mark_eV": -4.1}, "Ge 4p": {"electrons_per_atom": 2.7, "centre_eV": -3.45, "lower_mark_eV": -7.9, "upper_mark_eV": -0.8}}, "states_at_the_fermi_level_per_eV_per_atom": 0.43, "mean_states_per_eV_per_atom_in_ranges_from_the_fermi_level": {"−1.5 to 0 eV": 0.54, "−0.3 to 0 eV": 0.49, "0 to 0.3 eV": 0.36, "0 to 1.5 eV": 0.27}, "shares_at_the_fermi_level_percent": {"Ge 4p": 39, "Y 4d": 28, "Rh 4d": 24, "Ge 4s": 4, "the rest": 5}, "states_at_the_fermi_level_per_eV_per_atom_of_its_element": {"Y 4d": 0.6, "Rh 4d": 0.51, "Ge 4s": 0.027, "Ge 4p": 0.28}}, "structure": {"cell": {"a": 4.187, "b": 4.141, "c": 11.319, "beta": 100.54}, "sites": [["Y", "2m", 0.1697, 0, 0.3381], ["Rh", "2n", 0.3927, 0.5, 0.7777], ["Ge", "2m", 0.4349, 0, 0.8903], ["Ge", "2n", 0.0542, 0.5, 0.1107], ["Ge", "2n", 0.2822, 0.5, 0.5641]], "relaxed_in": "r²SCAN", "starting_structure": "a calculated one from the Alexandria database"}, "ground_state": {"method": "r²SCAN", "program": "our DFT code", "energy_above_hull_meV_per_atom": 59, "magnetic_order": "none"}, "notes_on_the_results": {"notes": ["Within 1.5 eV of the Fermi level the density of states, per eV and atom and averaged over about 0.1 eV, is highest (0.68) at the lower end of that range. Within 1.5 eV of the Fermi level it is lowest (0.19) at +1.15 eV.", "The remaining notes are on the crystal's structure and ground state.", "The crystal's structure is within 0.1 Å of space group Cmmm."]}, "run_times": {"this_property": ["Our DFT code, r²SCAN single point with density of states (10 atoms, 324 k-points, 1,536-point k-mesh for the density of states): 64 s on 16 vCPUs (Intel Xeon)."]}}